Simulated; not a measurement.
{"property": "binding of a point defect to a dislocation", "host": "Si", "host_structure": "diamond-cubic", "dislocation": "Frank partial of vacancy type", "burgers_vector": "1/3⟨111⟩, 3.14 Å long", "line": "⟨110⟩", "fault_plane": "{111}", "form": "5/7 ring, with every atom fourfold (rings as seen along the line), which in r²SCAN lies 0.07 eV/Å above the lowest form found", "defect": "interstitial Mg", "series": ["Interstitials at the Frank partial of vacancy type in Si, by defect", "Interstitial Mg at the dislocations of Si, by dislocation", "Interstitial Mg at the Frank partial of vacancy type in diamond-cubic elements, by host"], "definition": "The defect's energy in the perfect crystal less that at its best place found at the core, each over the same cell without it, so that a positive value means attraction. The defect is defined by the atoms added and removed, and may take any shape. The main value has the Fermi level at the middle of each method's own gap, and on each side the charge that HSE06 makes stable there, among those found. The cores' own bands keep their filling.", "cell": "A periodic cell of 616 atoms, 15.4 Å long along the line, has two straight dislocations of opposite sign, joined by a ribbon of intrinsic stacking fault. Each lies 16 Å from the nearest other, and the cell was strained to cancel its mean stress, except along the line. One dislocation takes the defect.", "method": "Plane-wave PAW DFT in our DFT code, at 0 K, with no vibrations or spin–orbit coupling. Every run has a cutoff of 330 eV (the middle of its fade, and below the program's default for many elements) and Gaussian smearing of 0.01 eV. r²SCAN relaxed the structures, at its own lattice. The values in HSE06 and a dielectric-dependent r²SCAN hybrid (8.5% exact exchange, which is 1/ε∞ in r²SCAN) are single points on those. Each supercell's energy follows our DFT code's search for lower electronic states, magnetic ones included. The reference is a perfect supercell of 576 atoms with the same length along the line. Forces are under 0.02 eV/Å, at the k-point (¼, ¼, ¼). Charged cells have Kumagai and Oba's correction, with r²SCAN's static permittivity (a mean of 11.7), and the two cells are aligned by the potential at the atoms farthest from the cores. A charge counts only where our own test finds its carriers bound to the defect, and not spread through the cell or along a core. A carrier that only a hybrid's own relaxation would trap is missed.", "search": "At the core the learned potential PET-MAD made 96 relaxations, from unlike hollows and other places and from random leaps. At each charge of the main search another learned potential relaxed 76 starts. In 160 more in all, the interstitial had changed places with a near atom. DFT relaxed 19 structures: the lowest of those, and at other charges its own lowest. The perfect crystal was searched likewise, with 3 in DFT.", "known_errors": "This kind of calculation missed its small check against measurements. In Si, r²SCAN binds neutral O 44% and neutral B 90% more strongly than measured, and neutral Au 53% more weakly, though measurements average over sites. A weaker check of sites, mostly against images of nitride alloys, passed with 9 of 10: in eight cases in GaN, AlN and diamond (four from one experiment) r²SCAN puts the solute on the observed side of the core, as its size alone would, and in GaN it picks the dislocation that gathers more Al, but not the one that gathers more Mg. Binding energies in other hosts, and the charge levels, are unchecked. In 15 repeats, a cell with 1.8 times the atoms changed r²SCAN's binding by 0.025 eV (3%) on average, and by up to 0.08 eV (20%) for a charged dopant in GaAs. In 5, a longer line changed it by 0.016 eV (1%) on average. In 29 random cases, two searches from different seeds, one twice as wide and neither with exchanges of atoms, gave main values within 0.05 eV in 25. For a vacancy and an interstitial in SiC they differed by 0.6 and 0.7 eV (19 and 66%). In 6 cases the energy at some charge differed by over 0.1 eV, so the other charges and the levels are less sure. On 67 bindings in 14 semiconductors, r²SCAN in VASP differed by 0.024 eV (2%) on average, and at most by 0.18 eV (43%), for Cu in InP. That leaves out five in which VASP ended in another spin state, and those in which it gave no value. In 58 tests of r²SCAN, PBEsol and RPBE on small cells, these settings gave forces within 0.5% of those at 600 eV with the default cores.", "charge": {"at_the_core": 0, "in_the_perfect_crystal": 2}, "binding_energy_eV": {"r²SCAN": 1.15, "HSE06": 1.04, "dielectric-dependent r²SCAN hybrid": 1.11}, "agreement": "All find attraction. They span 0.11 eV, or 10% of their mean size.", "by_charge": {"+2": {"r²SCAN at the core": "9 Si at 2.54–2.91 Å, 0.0 μB", "r²SCAN in the perfect crystal": "10 Si at 2.50–2.78 Å, 0.0 μB", "binding_eV": {"r²SCAN": 0.66, "HSE06": 0.65}}, "+1": {"r²SCAN at the core": "7 Si at 2.56–3.18 Å, 1.0 μB", "r²SCAN in the perfect crystal": "10 Si at 2.50–2.78 Å, 0.9 μB", "binding_eV": {"r²SCAN": 1.22, "HSE06": 1.28}}, "0": {"r²SCAN at the core": "6 Si at 2.52–3.06 Å, 0.0 μB", "r²SCAN in the perfect crystal": "leaves electrons in a band"}, "−2": {"r²SCAN at the core": "leaves electrons in a band", "r²SCAN in the perfect crystal": "not calculated"}}, "charge_levels": {"about": "Transitions between the charges that count, in eV above the perfect crystal's valence edge, so with no shallow, hydrogen-like ones. HSE06 has only the charges that r²SCAN makes stable, or nearly so, in or near its gap, at the core or in the crystal. The core's are given only within the window in which the clean core stays neutral, as judged by the clean array's bands and by opening a bond to trap two carriers.", "r²SCAN": {"crystal's_gap": 0.77, "in_the_perfect_crystal": {"+2/+1": 0.58}, "window": [0.15, 0.54], "at_the_core": {"+1/0": 0.26}, "binding_eV_with_the_Fermi_level_at_the_window's_ends": [0.79, 1.46]}, "HSE06": {"crystal's_gap": 1.15, "in_the_perfect_crystal": {"+2/+1": 0.92}, "window": [0.17, 0.92], "at_the_core": {"+2/+1": 0.29, "+1/0": 0.47}, "binding_eV_with_the_Fermi_level_at_the_window's_ends": [0.65, 1.72]}}, "by_place": {"about": "r²SCAN's binding at each unlike place that it relaxed, with the charge +2 there and in the perfect crystal. It leaves out 1 where the defect didn't hold that charge or the other dislocation changed, which may be lower.", "columns": ["x from the core's middle (Å)", "y", "the clean site's volume (% over the crystal's)", "nearest atoms", "binding (eV)"], "rows": [[-0.4, -2.1, 1.3, "9 Si at 2.54–2.91 Å", 0.66], [0.4, -2.4, 2.2, "9 Si at 2.55–2.97 Å", 0.62], [3.8, 1.3, 6.5, "11 Si at 2.59–3.16 Å", 0.51], [1.5, 1.4, 2.8, "9 Si at 2.54–2.96 Å", 0.42], [0.4, 2.2, 0.3, "9 Si at 2.51–3.02 Å", 0.4]]}, "structures_in_r²SCAN": {"about": "Of the main states. Atoms are given in Å from the guest, with z along the line, and at the core y normal to {111}. The crystal's nearest neighbours are 2.36 Å apart. An interstitial's clean site is the six nearest atoms of the clean cell. A Löwdin charge depends on its basis, and suits only a comparison of the two places.", "clean_core": {"period_ang": 3.85, "in_7.70_ang_of_line": {"rings_of_3_4_5_or_7_atoms": {"5": 4, "7": 6}, "atoms_without_their_four_usual_neighbours": {}}, "shortest_and_longest_bonds_ang": {"Si–Si": [2.26, 2.56]}, "least_and_greatest_bond_angle_deg": [85, 134]}, "at_the_core": {"ang_from_the_core's_middle": 1.5, "side": "away from the extra half-plane (stretched)", "clean_site's_Voronoi_volume_percent_over_the_crystal's": 1.1, "electron's_potential_energy_at_the_clean_site_over_the_far_atoms'_eV": -0.12, "nearest_atoms": "6 Si at 2.52–3.06 Å", "host_atoms_that_moved_over_0.3_bonds": 2, "Lowdin_charge_e": 1.44, "moment_added_to_the_cell_muB": 0.0, "atoms": ["Mg 0.00 0.00 0.00", "Si 0.69 -2.42 -0.24", "Si 2.37 0.54 -0.87", "Si -1.18 1.49 -1.92", "Si -1.06 1.17 2.24", "Si -1.61 2.46 0.20", "Si 2.28 1.56 1.32", "Si 1.10 1.66 -2.44", "Si 1.05 0.39 3.07", "Si -2.57 -0.51 -1.95", "Si -2.67 -0.58 1.92", "Si -3.82 -0.09 -0.03", "Si -1.32 -3.61 -0.14", "Si 1.98 -2.95 1.63", "Si 1.94 -2.84 -2.19", "Si 0.84 -2.11 3.51", "Si -2.46 -2.89 1.79"]}, "in_the_perfect_crystal": {"nearest_atoms": "10 Si at 2.50–2.78 Å", "host_atoms_that_moved_over_0.3_bonds": 0, "Lowdin_charge_e": 1.61, "moment_added_to_the_cell_muB": 0.0, "charge_correction_eV": 0.27, "atoms": ["Mg 0.00 0.00 0.00", "Si 1.18 -0.84 2.04", "Si 1.18 -0.84 -2.04", "Si 0.00 2.50 0.00", "Si -2.36 -0.84 0.00", "Si -2.27 1.60 0.00", "Si -1.13 -1.61 1.96", "Si 1.14 1.60 1.96", "Si 1.14 1.60 -1.96", "Si -1.13 -1.61 -1.96", "Si 2.27 -1.61 0.00"]}}, "run_times": ["r²SCAN relaxation of the host alone in the dipole's cell, with a search for lower electronic states, in our DFT code (616 atoms): 462 s on 32 vCPUs (AMD EPYC).", "a search of a defect's sites and shapes, with the learned potential PET-MAD, 2 runs (576 to 616 atoms): 337 to 344 s each on 16 vCPUs (AMD EPYC).", "r²SCAN relaxation of the defect in the dipole's cell, with a search for lower electronic states, in our DFT code, 19 runs (617 atoms): 29 to 150 s each on one H100.", "relaxations with a learned potential, and not DFT, 12 runs (577 to 617 atoms): 4 to 20 s each on one shared H100.", "r²SCAN relaxation of the host after the guest has left, in the dipole's cell, with a search for lower electronic states, in our DFT code, 4 runs (616 atoms): 30 to 36 s each on one H100.", "HSE06 single point of the defect in the dipole's cell, with a search for lower electronic states, in our DFT code, 3 runs (617 atoms): 55 to 57 s each on one H100.", "HSE06 single point of the host alone in the dipole's cell, with a search for lower electronic states, in our DFT code (616 atoms): 51 s on one H200.", "r²SCAN relaxation of carriers that the clean core traps, in the dipole's cell, with a search for lower electronic states, in our DFT code, 2 runs (616 atoms): 401 to 707 s each on 32 vCPUs (AMD EPYC).", "dielectric-dependent r²SCAN hybrid single point of the defect in the dipole's cell, with a search for lower electronic states, in our DFT code (617 atoms): 73 s on one H100.", "dielectric-dependent r²SCAN hybrid single point of the host alone in the dipole's cell, with a search for lower electronic states, in our DFT code (616 atoms): 67 s on one H200.", "r²SCAN relaxation of the host alone in the perfect supercell, with a search for lower electronic states, in our DFT code (576 atoms): 321 s on 32 vCPUs (AMD EPYC).", "r²SCAN relaxation of the defect in the perfect supercell, with a search for lower electronic states, in our DFT code, 3 runs (577 atoms): 1,084 to 1,116 s each on 32 vCPUs (Intel Xeon).", "HSE06 single point of the defect in the perfect supercell, with a search for lower electronic states, in our DFT code, 2 runs (577 atoms): 45 to 48 s each on one H200.", "HSE06 single point of the host alone in the perfect supercell, with a search for lower electronic states, in our DFT code (576 atoms): 47 s on one H100.", "dielectric-dependent r²SCAN hybrid single point of the defect in the perfect supercell, with a search for lower electronic states, in our DFT code (577 atoms): 62 s on one H200.", "dielectric-dependent r²SCAN hybrid single point of the host alone in the perfect supercell, with a search for lower electronic states, in our DFT code (576 atoms): 56 s on one H200."]}